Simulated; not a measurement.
{"formula": "Hf2Ir", "space_group": "I4/mcm", "property": "Bader charges", "method": {"name": "r²SCAN, with Bader's analysis of the density", "program": "our DFT code", "known_error": "In our tests on over 100 crystals, our DFT code's and VASP's mean charges of an element differed by 0.01 e in the median, and by about 0.3 e at most, in perchlorates, where our DFT code's match a calculation with all the electrons."}, "notes": ["A Bader charge is not an oxidation state: in a salt it's usually smaller, and in an alloy it also counts how the atoms share the space.", "Our own script averages the atoms' charges, and gives any maximum of the density on a bond between two like atoms of a non-metal or metalloid to those atoms.", "Electrons between the atoms, as in an electride, count as an atom's unless the density has a maximum there.", "The values leave out spin–orbit coupling."], "caution": "The crystal's structure or ground state is in some doubt; see the notes after the results.", "values": {"mean_charges_e": {"Hf": 1.23, "Ir": -2.47}, "mean_basin_volumes_Å3": {"Hf": 16.8, "Ir": 25.8}}, "structure": {"cell": {"a": 6.439, "c": 5.74}, "sites": [["Hf", "8h", 0.1753, 0.6753, 0], ["Ir", "4a", 0, 0, 0.25]], "relaxed_in": "r²SCAN", "starting_structure": "a guess, made by putting other elements into a known structure and scaling its cell"}, "ground_state": {"method": "r²SCAN", "program": "our DFT code", "energy_above_hull_meV_per_atom": 57, "magnetic_order": "none"}, "notes_on_the_results": {"notes": ["The remaining notes are on the crystal's structure and ground state.", "The crystal lies 57 meV per atom above another structure of this formula, one from OQMD in space group Pnma."]}, "run_times": {"this_property": ["Our DFT code, r²SCAN single point with Bader charges (6 atoms, 9×9×9 k-mesh): 21 s on 4 vCPUs (Intel Xeon)."]}}